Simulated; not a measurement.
{"formula": "Y(SeO3)F", "space_group": "P2_1/m", "property": "effective masses", "method": {"name": "r²SCAN without spin–orbit coupling or phonons, as the bare bands' conductivity masses, averaged over each edge's carriers at 300 K", "program": "The DFT code and BoltzTraP2 26.3.1", "known_error": "In our tests against HSE06 with spin–orbit coupling, r²SCAN's mean masses were 8% off for the electrons of 12 semiconductors and 13% off for the holes of nine, which were mostly too light."}, "notes": ["A carrier's mass is the harmonic mean over directions.", "The distance to the next band is the least at one k-point, among the states within 0.1 eV of the edge.", "Coordinates of k are in the reciprocal axes of the conventional cell.", "The remaining notes are on the crystal's structure and ground state.", "A real form can lie above another if it is made at high pressure or temperature. DFT can also misrank two forms, as r²SCAN puts rutile above anatase, and hcp Co above bcc.", "The gap in r²SCAN is typically 20 to 30% too narrow, by our tests."], "caution": "The crystal's structure or ground state is in some doubt; see the notes after the results.", "values": {"electron_mass_mₑ": 1.9, "electron_masses_by_direction_mₑ": {"at 27° from the normal to the bc plane": 1.4, "along b": 1.4, "at 27° from c": 4.5}, "electron_density_of_states_mass_mₑ": 2.2, "effective_density_of_conduction_states_at_300_K_per_cm3": 8.2e+19, "conduction_bottom_at": "zone-boundary point k = (0.5, 0, −0.5)", "distance_to_the_next_conduction_band_eV": 1.02, "hole_mass_mₑ": 2.3, "hole_masses_by_direction_mₑ": {"along a": 0.99, "normal to the ab plane": 4.7, "along b": 14}, "hole_density_of_states_mass_mₑ": 4.6, "effective_density_of_valence_states_at_300_K_per_cm3": 2.5e+20, "valence_top_at": "zone-boundary point k = (0.5, 0, 0)", "distance_to_the_next_valence_band_eV": 0.0}, "structure": {"cell": {"a": 4.387, "b": 7.012, "c": 6.562, "beta": 95.68}, "sites": [["Y", "2e", 0.0401, 0.25, 0.1326], ["Se", "2e", 0.8175, 0.25, 0.6482], ["O", "2e", 0.0781, 0.25, 0.4797], ["O", "4f", 0.0566, 0.5741, 0.1808], ["F", "2e", 0.5396, 0.25, 0.1411]], "relaxed_in": "r²SCAN", "starting_structure": "a calculated one from the Materials Project"}, "ground_state": {"method": "r²SCAN", "program": "dft", "energy_above_hull_meV_per_atom": 11, "magnetic_order": "none"}, "notes_on_the_results": {"notes": ["The remaining notes are on the crystal's structure and ground state.", "Another structure of this formula, one from the Materials Project in space group P2_1/c, lies 7 meV per atom below the crystal."]}, "run_times": {"this_property": ["r²SCAN single point with band energies, 5 runs (12 atoms, 48 k-points): from 10 s (bands at 82 k-points) to 25 s (bands at 320 k-points) on 16 vCPUs (Intel Xeon), summing to 81 s.", "r²SCAN single point with band energies (12 atoms, 48 k-points, bands at 1 k-point): 11 s on 4 vCPUs (Intel Xeon).", "BoltzTraP2, band interpolation and Boltzmann transport (12 atoms, 4 bands, 594 irreducible k-points): 4 s on 4 vCPUs (AMD EPYC).", "Together these used 23 vCPU-minutes."]}}